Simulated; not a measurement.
{"film": "amorphous In–Ga–Zn oxide (In:Ga:Zn = 3:2:1)", "defect": "an oxygen vacancy", "method": "Plane-wave PAW DFT in VASP 6.6.1, with the potentials In_d, Ga_d_GW, Zn, O and H, at 450 eV, in a periodic amorphous cell of about 72 metal atoms, made self-consistent at the one k-point (¼, ¼, ¼). Each run begins with a rough one in PBEsol, which in a charged cell gives a BRMIX warning, as it starts from neutral atoms. Every run is a single point at a structure that r²SCAN relaxed in our DFT code, in a cell that a learned potential had quenched. A defect's structure is a minimum from a search about one site. It needn't be the lowest there, nor its charge the stable one. The cell has one defect for about 100 O, and a uniform background cancels any charge. Its O are matched to the perfect film's by the least movement, which also names any vacant site, and a distance from the defect is from the nearest of that site and its H. r²SCAN and LAK are meta-GGAs, and HSE06 is a screened hybrid. A shift is a core electron's binding energy, as XPS sees it, less its element's mean in the perfect cell. An initial-state shift has no hole, and is that of the depth of r²SCAN's 1s level, for the metals too. A shift with the hole comes from the cost in total energy of taking an electron from one atom's O 1s, In 3d, Ga 2p or Zn 2p shell and out of the cell, while the valence electrons relax, without spin, and the atoms and the other core electrons are held. That cost less the 1s level's depth is set against its mean over eight O, or two atoms of that metal, drawn at random from the perfect cell, and the difference is added to the initial-state shift. A defect's cell is aligned with the perfect one on the levels of the half of the atoms that lie furthest from the defect. The atoms described are any hydroxyl's O, the nearest metal to any H on metal and, where electrons are trapped, the nearby metal or pair of metals whose spheres gain most s electrons in r²SCAN. Beside an H, those must also match the metals that hold the electrons in our DFT code. If that leaves no O or no metal, the most changed one is added, which is that within 4 Å whose 1s level the defect moves most, up or down. In, Ga and Zn count as bonded to O within 2.65, 2.35 and 2.5 Å, and to H within 2.45, 2.2 and 2.25, and H to O within 1.3.", "film's_making": "The film is modelled by 8 cubic, periodic and stoichiometric cells of 174 atoms, with no surface and no hydrogen of their own. A learned potential cooled each from a melt, at 10 K/ps from 1,900 to 700 K, at no pressure. r²SCAN relaxed the cells to zero pressure, though a cube keeps a shear stress of about 1 GPa, and aged them: it put a vacancy (neutral, and +2) or a proton at each O, or a hydride beside each metal atom, relaxed, undid that and relaxed again, and kept any form that was over 0.04 eV lower with no O–O or metal–metal bond. A wider search can still find lower ones. A sputtered or ALD film isn't made so, and its structure may differ.", "known_errors": "An initial-state shift can have the wrong sign beside a defect: in our first 450 or so defects, r²SCAN's hole added 0.4 to 1.0 eV at a hydroxyl, and took 0.3 to 1.0 eV from a metal with trapped electrons, 0.2 ± 0.1 from a hydride's metal and 0.1 ± 0.2 from an O beside a vacancy. Beside a charged defect that was alone, with no free carriers, the shifts would be roughly 0.2 eV higher for each positive charge and lower for each negative one, which can be 100% of them, and that isn't added. The few drawn atoms leave the zero of the shifts with a hole unsure by about 0.04 eV, or 8% of a shift of 0.5 eV. In five defects' cells, a cutoff of 600 eV or four k-points moved r²SCAN's shifts by at most 0.01 eV, or 2% of their mean size. Between gases, such shifts were within about 5% of those of PySCF with all electrons, though each metal had only two or three gases. No larger cell was tried, and no second code has repeated a film.", "lab_check": "Against hydroxyls' measured O 1s shifts in eight crystalline hydroxides and oxyhydroxides, r²SCAN's were 14% (0.16 eV) off on average, mostly too small, which passes our bar of 25%. LAK's and HSE06's were 12% off. In amorphous InGaZnO₄, ZnGa₂O₄ and ZnAl₂O₄, seven separations of O 1s from a metal's line, less the same in that metal's own oxide, were 92% (0.23 eV) off in r²SCAN, which misses that bar, though the sources themselves scatter by 0.1 to 0.3 eV. The shifts of metal–metal bonds in GaSe and InSe had the right sign and were 33% too small, but are too few for a test. No shift at a vacancy or a hydride was checked.", "series": "XPS shifts: oxygen vacancies in amorphous In–Ga–Zn oxide (In:Ga:Zn = 3:2:1)", "cell": {"name": "cell 5, site 73", "atoms_with_no_defect": "In36 Ga24 Zn12 O102", "side_Å": 12.98, "film's_density_g/cm³": 6.15}, "charge": "+2", "metals_about_the_vacant_site_in_the_perfect_film": "In3Zn", "atoms_within_4_Å_of_the_defect_or_described_below,_by_their_numbers_in_this_cell,_xyz_in_Å": "the vacant site: 0.00 0.00 0.00; O 96: 1.36 0.75 -0.69; In 4: -0.37 2.03 -1.03; In 1: 1.94 0.36 1.24; O 134: -1.51 1.64 0.78; Zn 62: -0.40 -2.20 -1.02; In 20: -1.97 -0.24 1.50; O 133: -1.99 -1.76 0.01; O 110: 0.53 1.05 2.63; O 79: -2.07 1.11 -1.81; O 100: -0.65 -1.51 2.56; O 145: 2.06 -1.84 1.35; O 159: -0.30 -1.45 -2.71; Ga 51: -0.51 2.62 2.07; O 160: 0.12 3.58 0.53; In 27: 2.69 1.69 -2.12; O 168: 0.88 2.95 -2.38; O 139: -3.90 0.29 0.58; Ga 40: 1.11 -0.89 -3.71", "about_this_form": ["The film doesn't go back once this defect is undone, so its changes include a lasting rearrangement."], "atoms": [{"line": "O 1s of atom 134", "is": "the most changed O within 4 Å", "neighbours_(and_how_many_O_each_metal_has)": "Ga at 1.91 Å (5 O), In at 2.06 Å (6 O), In at 2.18 Å (6 O), In at 2.32 Å (6 O)", "from_the_defect_Å": 2.36, "in_the_perfect_film": "Ga at 1.91 Å (5 O), In at 2.10 Å (6 O), In at 2.18 Å (6 O), In at 2.20 Å (6 O)", "moved_from_there_Å": 0.38, "initial-state_shift_in_r²SCAN_eV": 0.08, "of_which_the_change_from_the_perfect_film_eV": 0.35, "shift_with_the_hole_eV": {"r²SCAN": 0.09, "LAK": 0.07, "HSE06": 0.1}}, {"line": "Zn 2p of atom 62", "is": "the most changed metal within 4 Å", "neighbours": "O at 1.85, 1.92 and 1.94 Å; nearest metal Ga at 2.90 Å", "from_the_defect_Å": 2.46, "in_the_perfect_film": "O at 1.92, 2.03, 2.06 and 2.07 Å; nearest metal In at 3.08 Å", "moved_from_there_Å": 0.42, "initial-state_shift_in_r²SCAN_eV": 0.68, "of_which_the_change_from_the_perfect_film_eV": 0.53, "shift_with_the_hole_eV": {"r²SCAN": 0.69, "LAK": 0.63, "HSE06": 0.78}}], "other_atoms_within_4_Å": {"columns": "the atom (and its neighbours), its distance from the defect in Å, its initial-state shift in r²SCAN, and the change in that from the perfect film, in eV", "rows": ["O 96 (In3, was In2Ga) 1.71 0.01 0.28", "In 4 (6 O) 2.31 -0.24 -0.12", "In 1 (5 O, was 6 O) 2.33 0.28 0.18", "In 20 (6 O) 2.48 -0.19 0.08", "O 133 (In2Zn2) 2.65 0.28 0.24", "O 110 (In2GaZn) 2.89 0.34 0.02", "O 79 (In3) 2.97 -0.58 0.01", "O 100 (In2Zn2, was In3Zn2) 3.05 -0.66 -0.23", "O 145 (In2Ga) 3.07 0.07 0.10", "O 159 (GaZn2) 3.09 0.06 0.26", "Ga 51 (5 O) 3.38 0.10 -0.03", "O 160 (In2Ga2) 3.62 0.10 -0.01", "In 27 (6 O) 3.82 -0.23 0.05", "O 168 (In3Ga, was In2Ga) 3.89 -0.16 -0.01", "O 139 (In3Ga) 3.96 0.52 0.21", "Ga 40 (4 O) 3.97 -0.33 -0.23"]}, "initial-state_shifts_in_r²SCAN_of_the_cell's_101_O": {"mean_change_from_the_perfect_film_of_the_11_within_4_Å_eV": 0.11, "greatest_eV": {"here": 0.67, "at_the_same_sites_in_the_perfect_film": 0.63}, "number_over_+0.8_eV": {"here": 0, "at_the_same_sites_in_the_perfect_film": 0}}, "rough_addition_to_the_shifts_beside_the_defect_if_it_were_alone,_with_no_background_or_free_carriers,_as_a_point_charge_in_the_film's_calculated_static_permittivity_eV": 0.37, "mean_seconds_for_one_hole_on_16_vCPUs,_with_the_last_two_starting_from_r²SCAN's_orbitals": {"the start in PBEsol": 288, "r²SCAN": 496, "LAK": 640, "HSE06": 2788}, "run_times": ["r²SCAN ground state, with core levels and field gradients, in VASP, 2 runs (173 to 174 atoms): 548 to 596 s each on 16 vCPUs (Intel Xeon).", "single points with a core hole in r²SCAN, then LAK, then HSE06, in VASP, 2 runs (173 atoms): 3,281 to 5,149 s each on 16 vCPUs (AMD EPYC, Intel Xeon).", "LAK ground state, with core levels and field gradients, in VASP (173 atoms): 615 s on 16 vCPUs (Intel Xeon).", "HSE06 ground state, with core levels and field gradients, in VASP (173 atoms): 5,682 s on 16 vCPUs (AMD EPYC)."]}